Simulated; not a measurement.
{"formula": "NaSn5", "space_group": "P-42_1m", "property": "electric field gradients and quadrupole couplings", "method": {"name": "r²SCAN", "program": "dft", "known_error": "In our tests on 74 crystals, 83 quadrupole couplings of various elements lay typically 10% from the measured ones, and within 25% four times in five, though small ones can be far off."}, "notes": ["The gradients are for atoms at rest. Vzz is the tensor's principal value of largest size. A coupling is the size of eQVzz/h, for the isotope's tabulated quadrupole moment Q (Stone, IAEA, INDC(NDS)-0833, 2021). A site's number counts its element's sites in the structure's order.", "Spin–orbit coupling is left out, which can move the gradients at and beside Sn. In our tests it moved some heavy elements' by next to nothing, and Bi's in Bi₂Se₃ by over half.", "The remaining notes are on the crystal's structure and ground state.", "r²SCAN puts grey tin, the reference for Sn, about 0.1 eV per atom too far below white tin, the metal (against the real difference in Mehl et al., arXiv:2010.07168). So a metal's formation energy can be about 0.1 eV too high for each Sn atom, as our fit to measured intermetallics also finds, with a wide scatter. That changes its energy above the hull only where elemental Sn is a competing phase."], "caution": "Some of these results are doubtful; see the notes after them.", "values": {"sites": {"Na": {"Vzz_1e21_V_per_m2": -0.58, "asymmetry": 0.86, "Vzz_axis": "at right angles to c (towards a neighbouring Sn)", "isotope": "23Na", "quadrupole_coupling_size_MHz": 1.46, "highest_NQR_line_MHz": 0.815}, "Sn1": {"Vzz_1e21_V_per_m2": 0.72, "asymmetry": 0.0}, "Sn2": {"Vzz_1e21_V_per_m2": -6.75, "asymmetry": 0.78}, "Sn3": {"Vzz_1e21_V_per_m2": -4.73, "asymmetry": 0.09}}}, "structure": {"cell": {"a": 6.341, "c": 8.968}, "sites": [["Na", "2c", 0, 0.5, 0.2152], ["Sn", "2a", 0, 0, 0], ["Sn", "4e", 0.1574, 0.6574, 0.8207], ["Sn", "4e", 0.243, 0.743, 0.5077]], "relaxed_in": "r²SCAN", "starting_structure": "a calculated one from the Materials Project"}, "ground_state": {"method": "r²SCAN", "program": "dft", "energy_above_hull_meV_per_atom": 26, "magnetic_order": "none"}, "notes_on_the_results": {"notes": ["At Sn1, Sn2 and Sn3, a coarser mesh of k-points may change the gradient by up to a quarter, or by 0.04 × 10²¹ V/m² where it is small.", "Where the asymmetry is near 1, Vzz's sign and axis say little."]}, "run_times": {"this_property": ["r²SCAN single point with electric field gradients (12 atoms, 490 k-points): 19 s on 16 vCPUs (AMD EPYC).", "r²SCAN single point with electric field gradients (12 atoms, 256 k-points): 40 s on 4 vCPUs (AMD EPYC).", "Together these used 7.7 vCPU-minutes."]}}